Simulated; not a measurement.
{"formula": "RbTlBe2F6", "space_group": "Imma", "property": "effective masses", "method": {"name": "r²SCAN without spin–orbit coupling or phonons, as the bare bands' conductivity masses, averaged over each edge's carriers at 300 K", "program": "The DFT code and BoltzTraP2 26.3.1", "known_error": "Without spin–orbit coupling, masses in compounds of Tl, Pb, Bi, Po or At can be far off, and in our tests on two lead chalcogenides were about four times the measured ones or more."}, "notes": ["A carrier's mass is the harmonic mean over directions.", "The distance to the next band is the least at one k-point, among the states within 0.1 eV of the edge.", "Spin–orbit coupling on its heavy atoms can change the masses markedly.", "Coordinates of k are in the reciprocal axes of the conventional cell.", "The remaining notes are on the crystal's structure and ground state.", "Without spin–orbit coupling, the gap in r²SCAN of a halide of Tl or Pb is typically about 10% too narrow.", "With spin–orbit coupling a gap in r²SCAN is usually too narrow, so it needn't be nearer the real one than the gap without."], "caution": "The crystal's structure or ground state is in some doubt; see the notes after the results.", "values": {"electron_mass_mₑ": 0.9, "electron_masses_by_direction_mₑ": {"along a": 0.31, "along b": 15, "along c": 21}, "electron_density_of_states_mass_mₑ": 3.1, "effective_density_of_conduction_states_at_300_K_per_cm3": 1.3e+20, "conduction_bottom_at": "zone-boundary point k = (0, 1, 0)", "distance_to_the_next_conduction_band_eV": 0.92, "hole_mass_mₑ": 1.7, "hole_masses_by_direction_mₑ": {"along a": 1.0, "along b": 1.9, "along c": 3.4}, "hole_density_of_states_mass_mₑ": 1.8, "effective_density_of_valence_states_at_300_K_per_cm3": 5.8e+19, "valence_top_at": "zone-boundary point k = (0, 1, 0)", "distance_to_the_next_valence_band_eV": 0.54}, "structure": {"cell": {"a": 7.134, "b": 10.972, "c": 7.76}, "sites": [["Rb", "4e", 0, 0.25, 0.2403], ["Tl", "4e", 0, 0.25, 0.7017], ["Be", "8f", 0.1631, 0, 0], ["F", "8h", 0, 0.0064, 0.8521], ["F", "16j", 0.2336, 0.1185, 0.4869]], "relaxed_in": "r²SCAN", "starting_structure": "a calculated one from the Alexandria database"}, "ground_state": {"method": "r²SCAN", "program": "dft", "energy_above_hull_meV_per_atom": 48, "magnetic_order": "none"}, "notes_on_the_results": {"notes": ["The remaining notes are on the crystal's structure and ground state.", "The crystal's relaxation moved far from the starting structure.", "The crystal's relaxation began in space group C2/c with 20 atoms in the primitive cell, and ended within 0.03 Å of the higher symmetry of space group Imma."]}, "run_times": {"this_property": ["r²SCAN single point with band energies, 6 runs (20 atoms, 45 k-points): from 12 s (bands at 258 k-points) to 19 s (bands at 320 k-points) on 16 vCPUs (Intel Xeon), summing to 97 s.", "BoltzTraP2, band interpolation and Boltzmann transport (20 atoms, 2 bands, 660 irreducible k-points): 13 s on 4 vCPUs (Intel Xeon).", "Together these used 27 vCPU-minutes."]}}